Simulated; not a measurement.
{"formula": "Mg14NiVO16", "space_group": "P4/mmm", "property": "orbital make-up of the electronic states", "method": {"name": "r²SCAN+U (U = 2.4 eV on Ni and 1 eV on V), with Löwdin's projections of the states", "program": "our DFT code", "known_error": "In our tests on eleven compounds of Cr to Ni, VASP's U, which acts on other orbitals than our DFT code's, gave the d states 1 to 9 points more of the valence edge, in one made the lowest empty state another band's, and moved the d states' centre up by up to 0.4 eV and the anion's p down by up to 0.6 in the five where those were compared, while another choice of orbitals often changes a share by 10 to 60% of itself."}, "notes": ["Our DFT code projects the states on free atoms' orbitals, made orthogonal by Löwdin's method, and our own script averages over energy, so counts and shares are approximate.", "A shell's centre is the mean energy of the middle 80% of its filled states, over all its element's atoms, and its marks are the means around their 10% and 90% points. Its count includes its share of the bonds, so a formally empty shell has one too.", "What a shell has below the lowest energy that is counted, as in the 2s bands of N, O and F, is left out, so its count can be short.", "Energies are from the valence-band top, and states are counted down to −12 eV. A shell may have gaps between its marks, so its centre is a mean and needn't be a level. Weight in a distant band can pull a mark far out, and the centre too.", "The U lowers the filled states of the shell that it acts on and raises the empty ones, so these figures depend on its size.", "The shares of the highest filled and the lowest empty state are means over any states that are degenerate with them. Those within 0.3 eV can differ, since a flatter band nearby can outweigh that state.", "The rest of the states lies in shells that aren't named, such as most elements' outer s, or in no orbital, as between the atoms. Most metals' empty p shells aren't projected on, so their neighbours' counts and shares take in part of that weight.", "The remaining notes are on the crystal's structure and ground state.", "In our tests on oxides, the gap in r²SCAN with a U missed measured ones by 0.5 eV on average, and was about as often too wide as too narrow.", "r²SCAN+U can choose the wrong magnetic order, or give one to a crystal that really has none."], "caution": "The crystal's structure or ground state is in some doubt; see the notes after the results.", "structure": {"cell": {"a": 8.422, "c": 4.214}, "sites": [["Mg", "2e", 0, 0.5, 0.5], ["Mg", "4k", 0.2489, 0.2489, 0.5], ["Mg", "4l", 0.2489, 0, 0], ["Mg", "4n", 0.2489, 0.5, 0], ["Ni", "1b", 0, 0, 0.5], ["V", "1d", 0.5, 0.5, 0.5], ["O", "1a", 0, 0, 0], ["O", "1c", 0.5, 0.5, 0], ["O", "2f", 0, 0.5, 0], ["O", "4j", 0.2499, 0.2499, 0], ["O", "4m", 0.2503, 0, 0.5], ["O", "4o", 0.245, 0.5, 0.5]], "relaxed_in": "r²SCAN+U (U = 2.4 eV on Ni and 1 eV on V)", "starting_structure": "a calculated one from the Materials Project"}, "values": {"filled_shells": {"Ni 3d": {"electrons_per_atom": 8.2, "centre_eV": -5.07, "lower_mark_eV": -7.5, "upper_mark_eV": -3.2}, "V 3d": {"electrons_per_atom": 3.6, "centre_eV": -1.1, "lower_mark_eV": -5.9, "upper_mark_eV": 0.0}, "O 2p": {"electrons_per_atom": 5.5, "centre_eV": -4.97, "lower_mark_eV": -7.0, "upper_mark_eV": -3.6}}, "shares_within_0.3_eV_of_the_valence_band_top_percent": {"V 3d": 86, "O 2p": 12, "the rest": 2}, "shares_within_0.3_eV_of_the_conduction_band_bottom_percent": {"Ni 3d": 83, "O 2p": 13, "the rest": 4}, "shares_of_the_highest_filled_state_percent": {"V 3d": 86, "O 2p": 13, "the rest": 2}, "shares_of_the_lowest_empty_state_percent": {"Ni 3d": 84, "O 2p": 12, "the rest": 4}}, "ground_state": {"method": "r²SCAN+U", "program": "our DFT code", "energy_above_hull_meV_per_atom": 32, "magnetic_order": "antiferromagnetic"}, "notes_on_the_results": {"notes": ["The remaining notes are on the crystal's structure and ground state.", "The lowest calculated mixture of competing phases rests on the fitted energy of Ni, with which that metal's compounds are usually off by 0.1 eV for each of its atoms, and seldom by over 0.3. Alloys and other metal-rich compounds of Ni are left out in r²SCAN+U, and one of them might lower the mixture."]}, "run_times": {"this_property": ["Our DFT code, r²SCAN+U single point with density of states (64 atoms, 3×3×3 k-mesh, 7×7×7 k-mesh for the density of states, spin-polarised): 98 s on 16 vCPUs (AMD EPYC)."]}}